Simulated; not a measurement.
{"film": "amorphous GeSe", "guest": "Cu", "charge": "+1", "method": "Plane-wave PAW DFT in our DFT code, at Γ, in fixed periodic cells with one added atom of the guest. Many starts were proposed by a learned potential, and r²SCAN found every structure here, with a cutoff of 330 eV, coarse grids and a held total spin. Energies are single points at those structures, with a free spin and the program's search for lower electronic states, in r²SCAN, r²SCAN+rVV10 and PBEsol at 570 eV, and in HSE06 and DD-PBE0 at 510 eV. (The cutoffs are smooth, and the program's warnings quote their upper ends, 10% higher.) Another method may prefer another site, spin or path than r²SCAN's. DD-PBE0 is PBE0 with 1/ε∞ of exact exchange, here 0.11. A full shell with a wide gap was tested for a magnetic state only in r²SCAN. There is no spin–orbit coupling, and no thermal or zero-point term. A cell's highest filled and lowest empty Kohn–Sham levels are given where they lie at the guest, shifted for its images, which can put them outside the gap.", "cells": "The film is modelled by 6 periodic cells, with no surface, which were chosen from 10 for a low energy and a wide gap. First a learned NEP potential quenched them from the melt at a median rate of about 0.5 K/ps under 0.3 GPa, and the learned PET-MAD-S 1.6 annealed those. r²SCAN, in an earlier build of our DFT code, then aged each by keeping whichever of over 100 local disturbances lowered it, and r²SCAN+rVV10 relaxed it to zero stress. This record uses 2 of them.", "check_against_measurements": "This film and charge haven't been checked. In the method's main check, which it missed, singly charged ions' barriers in SiO₂ and As₂Se₃ were about a quarter too low. Six looser comparisons were from 56% too low to 31% too high, and four disputed or doubtful measurements were missed by factors of 2 to 9.", "known_errors": "Cells' barriers scatter by a median 21% of their mean. A missed chain leaves a barrier too high, and a missed site too low. Searched twice as hard from another seed, 11 barriers under 2.8 eV moved by a mean of 7% (37% at worst). Higher ones are usually too high: 11 moved by a mean of 12% (39% at worst), mostly downwards. The RPA, at r²SCAN's structures, differed from 113 full shells' barriers by a mean of 4%, and VASP's r²SCAN from 14 barriers by 1%. In cells four times as large, 9 barriers at charge +1 moved by a mean of 1.4%, and 3 other saddles weren't found again. Real films have rarer and deeper traps, and other defects, than a few small cells do.", "film_alone": {"atoms_in_a_cell": {"Ge": 52, "Se": 52}, "density_g_per_cm3": 4.72, "r²SCAN_permittivity_at_Γ_as_a_median_of_three_cells": {"static": 15.19, "optical": 8.98}, "gap_at_Γ_eV": {"r²SCAN": 0.98, "r²SCAN+rVV10": 0.97, "PBEsol": 0.78, "HSE06": 1.33, "DD-PBE0": 1.3}}, "definitions": "A cell's barrier is the highest top on the lowest chain of hops found that takes the guest from its lowest site to a site at least 10 Å away, and counts from the lowest site. The search, in r²SCAN, pulled the guest from the low sites in many directions, ran elastic bands between some of them, converged the saddles that mattered, and relaxed to both sides of each. The other methods were run only at the first site and r²SCAN's one or two highest tops, so they can miss their own highest. It's that atom's own barrier, with no field and no other defect. The charge is the whole cell's, and the barrier has no correction for its images. The film's strain energy is that of its atoms as they stand, with the guest taken away, over the untouched film. Its lasting change compares the last site with the first, each emptied and relaxed. Two of the film's atoms count as bonded up to 0.33 Å over their covalent radii's sum, unless both are Si, Ge, B or P and they share two or more N, O or C neighbours. A bond is listed as broken or made only if their distance also changes by over 0.5 Å, and a metal's contacts with metals, Si or Ge aren't listed.", "this_charge's_mean_energy_over_the_stablest_at_mid-gap_eV": {"r²SCAN": 0.06, "HSE06": 0.0}, "mean_barrier_eV": {"r²SCAN": 0.76, "r²SCAN+rVV10": 0.75, "PBEsol": 0.67, "HSE06": 0.67, "DD-PBE0": 0.65}, "methods_spread_percent_of_r²SCAN's": 14, "methods_agree_on_the_cells'_order": true, "rates": {"about": "log₁₀ of the rate a second of such a move, from each method's mean barrier, with an assumed prefactor of 10¹³ a second, no field, and the film and the charge unchanged. An error of 0.2 eV is 1.5 powers of ten at 400 °C.", "100 °C": {"r²SCAN": 2.7, "r²SCAN+rVV10": 2.9, "PBEsol": 4.0, "HSE06": 4.0, "DD-PBE0": 4.2, "r²SCAN's_slowest_and_fastest_cells": [1.1, 4.4]}, "400 °C": {"r²SCAN": 7.3, "r²SCAN+rVV10": 7.4, "PBEsol": 8.0, "HSE06": 8.0, "DD-PBE0": 8.1, "r²SCAN's_slowest_and_fastest_cells": [6.4, 8.2]}}, "by_cell": {"cell 1": {"search": "125 pulls and 5 bands met 85 sites and 18 converged saddles, in 5,593 force calls, of which the last 3,684 gained little or nothing.", "barrier_eV": {"r²SCAN": 0.88, "r²SCAN+rVV10": 0.87, "PBEsol": 0.78, "HSE06": 0.77, "DD-PBE0": 0.76, "r²SCAN in VASP 6.6.1": 0.88}, "r²SCAN": {"lowest_site": {"film's_bonds_changed": "none", "neighbours_Å": "Ge 2.34, Se 2.42, Se 2.43, Se 2.45", "guest's_Bader_charge_e": 0.36, "cell's_moment_μB": 0, "film's_strain_energy_eV": 0.36, "atoms_within_3.6_Å_of_the_guest_xyz": "Ge 0.42 -2.30 0.02; Se -2.39 0.40 0.03; Se 1.24 0.85 -1.91; Se 0.44 0.00 2.41"}, "highest_top": {"distance_from_the_lowest_site_Å": 9.0, "film's_bonds_changed_since_then": "none", "neighbours_Å": "Se 2.31, Se 2.43, Se 2.44, Se 2.97, Ge 2.98", "guest's_Bader_charge_e": 0.44, "cell's_moment_μB": 0, "film's_strain_energy_eV": 0.36, "atoms_within_3.6_Å_of_the_guest_xyz": "Se -0.35 -2.26 0.35; Se 1.86 1.11 -1.10; Se 0.25 1.51 1.90; Se -2.64 1.11 -0.78; Ge 0.67 2.90 -0.02"}, "hops": [{"top_eV": 0.8, "neighbours_at_the_top_Å": "Se 2.33, Ge 2.40, Se 2.48, Se 2.87", "next_site_eV": 0.42, "neighbours_there_Å": "Ge 2.43, Se 2.46, Se 2.54, Se 2.56, Se 2.91", "guest_moves_Å": 6.3, "film's_largest_move_Å": 0.8, "lesser_sites_passed": 4}, {"top_eV": 0.88, "neighbours_at_the_top_Å": "Se 2.31, Se 2.43, Se 2.44, Se 2.97, Ge 2.98", "next_site_eV": 0.72, "neighbours_there_Å": "Se 2.35, Se 2.38, Se 2.40", "guest_moves_Å": 3.8, "film's_largest_move_Å": 0.5, "lesser_sites_passed": 1}], "film's_bonds_changed_at_the_end": "none", "lasting_change_in_the_film_eV": 0.0}}, "cell 2": {"search": "139 pulls and 24 bands met 69 sites and 14 converged saddles, in 6,467 force calls, until nothing was left to try.", "barrier_eV": {"r²SCAN": 0.64, "r²SCAN+rVV10": 0.63, "PBEsol": 0.57, "HSE06": 0.56, "DD-PBE0": 0.55}, "r²SCAN": {"lowest_site": {"film's_bonds_changed": {"broken": {"Ge–Se": 1}, "made": {"Ge–Se": 1}}, "neighbours_Å": "Ge 2.34, Se 2.48, Se 2.50, Se 2.53, Ge 2.56", "guest's_Bader_charge_e": 0.3, "cell's_moment_μB": 0, "film's_strain_energy_eV": 0.64, "atoms_within_3.6_Å_of_the_guest_xyz": "Ge 0.27 1.72 -1.56; Se 0.39 -1.35 2.05; Se -1.01 1.80 1.42; Se -1.89 -1.25 -1.13; Ge 1.69 -0.69 -1.79; Ge -2.93 -1.43 1.01; Ge 2.85 1.73 1.25"}, "highest_top": {"distance_from_the_lowest_site_Å": 1.1, "film's_bonds_changed_since_then": {"broken": {"Ge–Se": 2}, "made": {"Ge–Se": 2}}, "neighbours_Å": "Se 2.35, Se 2.38, Ge 2.46, Ge 2.55, Ge 3.03, Se 3.09", "guest's_Bader_charge_e": 0.34, "cell's_moment_μB": 0, "film's_strain_energy_eV": 0.37, "atoms_within_3.6_Å_of_the_guest_xyz": "Se -0.10 -1.86 1.43; Se -1.70 1.62 0.36; Ge -0.77 1.16 -2.03; Ge 2.19 1.27 0.32; Ge 0.96 -0.65 -2.80; Se 1.09 0.97 2.73; Ge -2.93 -0.01 1.77; Ge 2.05 -2.80 0.90"}, "hops": [{"top_eV": 0.64, "neighbours_at_the_top_Å": "Se 2.35, Se 2.38, Ge 2.46, Ge 2.55, Ge 3.03, Se 3.09", "next_site_eV": 0.41, "neighbours_there_Å": "Se 2.33, Se 2.35, Se 2.40, Ge 2.44, Ge 3.00", "guest_moves_Å": 2.1, "film's_largest_move_Å": 1.0}, {"top_eV": 0.62, "neighbours_at_the_top_Å": "Se 2.31, Se 2.32, Ge 2.40, Se 2.69", "next_site_eV": 0.23, "neighbours_there_Å": "Se 2.38, Se 2.40, Se 2.46, Ge 2.55, Se 2.61", "guest_moves_Å": 3.3, "film's_largest_move_Å": 0.8, "lesser_sites_passed": 2}, {"top_eV": 0.6, "neighbours_at_the_top_Å": "Se 2.38, Se 2.42, Se 2.44, Ge 2.73", "next_site_eV": 0.25, "neighbours_there_Å": "Ge 2.31, Se 2.37, Se 2.44, Se 2.55", "guest_moves_Å": 4.1, "film's_largest_move_Å": 0.6, "lesser_sites_passed": 1}, {"top_eV": 0.39, "neighbours_at_the_top_Å": "Ge 2.32, Se 2.34, Se 2.40, Ge 3.00", "next_site_eV": 0.3, "neighbours_there_Å": "Se 2.38, Ge 2.39, Ge 2.43, Se 2.43, Ge 3.08", "guest_moves_Å": 1.6, "film's_largest_move_Å": 0.5, "lesser_sites_passed": 1}, {"top_eV": 0.56, "neighbours_at_the_top_Å": "Se 2.39, Se 2.39, Ge 2.41, Ge 2.44, Ge 3.01", "next_site_eV": 0.33, "neighbours_there_Å": "Se 2.37, Se 2.40, Ge 2.44, Ge 2.44, Ge 2.93", "guest_moves_Å": 0.2, "film's_largest_move_Å": 1.5}, {"top_eV": 0.57, "neighbours_at_the_top_Å": "Ge 2.35, Se 2.36, Ge 2.41, Se 2.58, Ge 2.94", "next_site_eV": 0.37, "neighbours_there_Å": "Ge 2.35, Ge 2.39, Se 2.40, Ge 2.46", "guest_moves_Å": 1.9, "film's_largest_move_Å": 0.6}], "film's_bonds_changed_at_the_end": {"broken": {"Ge–Se": 2, "Ge–Ge": 1}, "made": {"Ge–Se": 3}}, "lasting_change_in_the_film_eV": 0.12}}}, "run_times": ["further relaxations at one charge, in r²SCAN at the searches' cutoff, in our DFT code, 2 runs (105 atoms): 101 to 130 s each on one H200.", "a stretch of the search for hops, in r²SCAN at the searches' cutoff, in our DFT code, 2 runs (105 atoms): 746 to 896 s each on one H200.", "single points in r²SCAN, with the search for lower states, in our DFT code, 6 runs (104 to 105 atoms): 123 to 1,012 s each on 8 vCPUs (AMD EPYC, Intel Xeon).", "single points in r²SCAN, then r²SCAN+rVV10, then PBEsol, with the search for lower states, in our DFT code, 6 runs (105 atoms): 364 to 758 s each on 8 vCPUs (AMD EPYC, Intel Xeon).", "single points in HSE06, then DD-PBE0, with the search for lower states, in our DFT code, 6 runs (105 atoms): 42 to 55 s each on one H200.", "relaxations of the film with the guest taken out, in r²SCAN at the searches' cutoff, in our DFT code, 2 runs (104 atoms): 356 to 467 s each on 4 vCPUs (AMD EPYC)."]}